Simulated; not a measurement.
{"formula": "Th2Ni2Te", "space_group": "C2/m", "property": "optical response and colour of a metal", "method": {"name": "r²SCAN", "program": "dft", "known_error": "In our tests on 21 metals, its reflectance near 633 nm missed the measured one by 4 percentage points in the median, but by 19 to 28 in copper, TiN and AuAl₂, and in an earlier test by 38 in VN."}, "notes": ["The spectrum is that of independent particles, without local fields or spin–orbit coupling. The free electrons' damping isn't calculated, but taken as 0.1 eV. The transitions between bands are smeared by 0.1 eV, and their lifetimes, which would smooth peaks and dips, are left out.", "A reflectance is a flat surface's at normal incidence, and the colour is that of its mirror reflection in daylight. They and ε are means over polarisations. The film is free-standing and has that mean ε, and the sunlight is AM1.5G. The sphere is far smaller than the wavelength, and a value for a range is a mean over photon energy.", "The lowest plasmon is taken as the first energy at which ε₁ rises through zero with an ε₂ under 2, or under 5 if that zero is sharp. The strongest peak of energy loss can lie far higher. Over 8 eV ε₁ often grazes zero, so the plasmon can be many eV wide, and another zero could have counted. Its energy hasn't been tested against measurement."], "values": {"unscreened_plasma_energy_of_free_electrons_eV": 1.35, "least_unscreened_plasma_energy_over_polarisations_eV": 1.2, "polarisation_of_plasmon_and_onset": "in the direction in which the crystal conducts best", "lowest_plasmon_eV": 14.41, "interband_onset_eV": null, "reflectance_percent": {"450 nm": 44, "550 nm": 42, "633 nm": 41, "650 nm": 41}, "permittivity_at_633_nm": {"ε1": 8.9, "ε2": 13}, "interband_ε2": {"0.5 eV": 45, "0.75 eV": 44, "1 eV": 29, "1.25 eV": 18, "1.5 eV": 13, "2 eV": 13, "3 eV": 15, "5 eV": 9.7}, "colour_CIELAB": {"L*": 71, "a*": 0, "b*": -3, "C*": 3}, "sunlight_absorbed_by_an_opaque_piece_percent": 53, "daylight_through_a_10_nm_film_percent": 31, "width_of_hyperbolic_range_eV": 0.0, "absorption_of_a_small_sphere_in_water_um2_per_um3": {"400 to 700 nm": 11, "700 to 1350 nm": 6.7}, "mean_interband_ε2_from_800_to_2500_nm": 29}, "structure": {"cell": {"a": 7.508, "b": 4.055, "c": 8.285, "beta": 104.11}, "sites": [["Th", "4i", 0.3934, 0, 0.2855], ["Ni", "4i", 0.1584, 0, 0.5104], ["Te", "2a", 0, 0, 0]], "relaxed_in": "r²SCAN", "starting_structure": "a guess, made by putting other elements into another crystal's structure, and relaxing or resizing it with learned potentials"}, "ground_state": {"method": "r²SCAN", "program": "dft", "energy_above_hull_meV_per_atom": 0, "magnetic_order": "none"}, "notes_on_the_results": {"notes": ["The free electrons' plasma energy is 1.35 eV (1.6 along b, 1.3 at 25° from c and 1.2 at 39° from a). The plasmon is given for light polarised in the direction in which the crystal conducts best. That polarisation's ε₁ first rises through zero at 1.44 eV, but with an ε₂ of 11 that is too damped to count as a plasmon. The lowest zero that is sharp, or has little loss, is the plasmon at 14.41 eV.", "Up to 8 eV, the mean ε₂ of the transitions between bands has a local peak of 16 at 2.6 eV. For light polarised in the direction in which the crystal conducts best, the ε₂ of the transitions between bands is already over 1 at 0.3 eV, the lowest energy that is looked at, so no onset is given. A clear window, in which it stays under 1 just above the plasmon, is looked for only where the plasmon lies under 5 eV.", "At 633 nm, depending on the polarisation, the reflectance runs from 37 to 43%, a contrast of 6 points.", "Between 0.5 and 5 eV, a small sphere of it in water absorbs with its most prominent peak at 1.45 eV, where its cross-section for each volume is 9.1 μm² per μm³ and ε is 0.60 + 11i for the polarisation that absorbs most. By 5 eV that cross-section has risen further, to 55. The sphere's plasmon needs ε₁ near −3.5 and a small ε₂.", "From 3.75 eV to 4.67 eV, ε₁ is negative for one polarisation and positive for another, and that is the widest of several such stretches. But to count as hyperbolic it has to be larger in size than ε₂ in both, and no such range is 0.05 eV wide. Within that stretch it comes nearest at 4.11 eV, where ε is −2.6 + 11i along b and 3.9 + 17i nearly perpendicular to the ab plane."]}, "run_times": {"this_property": ["r²SCAN single point with independent-particle optics (5 atoms, 540 k-points, 270-point k-mesh for the optics, 108 bands, k·p interpolation between the k-points): 2.2 min on 4 vCPUs (Intel Xeon)."]}}